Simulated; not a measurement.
{"formula": "TaAu8", "space_group": "I4/mmm", "property": "optical response and colour of a metal", "method": {"name": "r²SCAN", "program": "dft", "known_error": "In our tests on 21 metals, its reflectance near 633 nm missed the measured one by 4 percentage points in the median, but by 19 to 28 in copper, TiN and AuAl₂, and in an earlier test by 38 in VN."}, "notes": ["The spectrum is that of independent particles, without local fields or spin–orbit coupling. The free electrons' damping isn't calculated, but taken as 0.1 eV. The transitions between bands are smeared by 0.1 eV, and their lifetimes, which would smooth peaks and dips, are left out.", "A reflectance is a flat surface's at normal incidence, and the colour is that of its mirror reflection in daylight. They and ε are means over polarisations. The film is free-standing and has that mean ε, and the sunlight is AM1.5G. The sphere is far smaller than the wavelength, and a value for a range is a mean over photon energy.", "r²SCAN puts the filled d bands of Au too high, so any transitions from them begin too low, in a true metal by some tenths of an eV.", "The lowest plasmon is taken as the first energy at which ε₁ rises through zero with an ε₂ under 2, or under 5 if that zero is sharp."], "values": {"unscreened_plasma_energy_of_free_electrons_eV": 5.44, "least_unscreened_plasma_energy_over_polarisations_eV": 4.8, "polarisation_of_plasmon_and_onset": "along c", "lowest_plasmon_eV": null, "interband_onset_eV": null, "reflectance_percent": {"450 nm": 50, "550 nm": 60, "633 nm": 67, "650 nm": 69}, "permittivity_at_633_nm": {"ε1": -10, "ε2": 14}, "interband_ε2": {"0.5 eV": 107, "0.75 eV": 65, "1 eV": 38, "1.25 eV": 29, "1.5 eV": 24, "2 eV": 13, "3 eV": 9.3, "5 eV": 6.8}, "plasmonic_quality_−ε1/ε2_at_633_nm": 0.76, "colour_CIELAB": {"L*": 82, "a*": 1, "b*": 10, "C*": 10}, "sunlight_absorbed_by_an_opaque_piece_percent": 32, "daylight_through_a_10_nm_film_percent": 31, "width_of_hyperbolic_range_eV": 0.0, "absorption_of_a_small_sphere_in_water_um2_per_um3": {"400 to 700 nm": 22, "700 to 1350 nm": 3.7}, "mean_interband_ε2_from_800_to_2500_nm": 48}, "structure": {"cell": {"a": 10.552, "c": 2.874}, "sites": [["Ta", "2a", 0, 0, 0], ["Au", "8h", 0.3362, 0.3362, 0], ["Au", "8i", 0.3343, 0, 0]], "relaxed_in": "r²SCAN", "starting_structure": "a calculated one from the Alexandria database"}, "ground_state": {"method": "r²SCAN", "program": "dft", "energy_above_hull_meV_per_atom": 78, "magnetic_order": "none"}, "notes_on_the_results": {"notes": ["The free electrons' plasma energy is 5.44 eV (4.8 across c and 6.5 along c). The plasmon is given for light polarised along c, where the crystal conducts best. That polarisation's ε₁ first rises through zero at 6.34 eV, but with an ε₂ of 5.0 that is too damped to count as a plasmon. With such a loss a zero counts only if its width is under a fifth of its energy, and this one's width is more than that energy. That polarisation has no plasmon up to 23 eV.", "For light polarised along c, the ε₂ of the transitions between bands is already over 1 at 0.3 eV, the lowest energy that is looked at, so no onset is given.", "At 633 nm, depending on the polarisation, it reflects 65% across c and 70% along c, a contrast of 6 points by the unrounded values.", "The absorption of a small sphere of it in water has no strong, clear peak between 0.5 and 5 eV, but rises to 70 μm² per μm³ by 5 eV. The sphere's plasmon needs ε₁ near −3.5 and a small ε₂.", "From 6.48 eV to 7.14 eV, ε₁ is negative for one polarisation and positive for another, and that is the widest of several such stretches. But to count as hyperbolic it has to be larger in size than ε₂ in both, and no such range is 0.05 eV wide. Within that stretch it comes nearest at 6.72 eV, where ε is −0.28 + 4.9i across c and 0.30 + 4.8i along c."]}, "run_times": {"this_property": ["r²SCAN single point with independent-particle optics (9 atoms, 375 k-points, 139 bands, k·p interpolation between the k-points): 2.2 min on 4 vCPUs (Intel Xeon)."]}}